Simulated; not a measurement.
{"formula": "Cs2RbSrBr5", "space_group": "Immm", "property": "relaxed structure and formation energy", "method": {"name": "r²SCAN+rVV10", "program": "dft"}, "notes": ["A learned potential took the relaxation's first steps, and DFT finished it. No distortion of lower symmetry was looked for, except any that an order of spins or orbitals brings, so the crystal may be unstable against one.", "The hull is built from a list of measured and predicted phases of these elements, in the same method. Most of those were relaxed by a learned potential and then loosely by DFT, which in a few left the potential's cell as it was.", "A label such as Br1 counts that element's sites, in the structure's order.", "The formation energy is relative to bcc Cs, bcc Rb, fcc Sr (ferromagnetic in r²SCAN+rVV10, unlike the real metal; the moments lower that metal by about 8 meV per Sr atom) and solid Br₂.", "Our list of phases has no other structure of this formula, so none was compared.", "The gap of a halide in r²SCAN+rVV10 is typically 25 to 35% too narrow, by our tests."], "structure": {"cell": {"a": 5.738, "b": 8.081, "c": 17.344}, "sites": [["Cs", "4i", 0, 0, 0.2949], ["Rb", "2b", 0, 0.5, 0.5], ["Sr", "2d", 0.5, 0, 0.5], ["Br", "2c", 0.5, 0.5, 0], ["Br", "8l", 0, 0.2427, 0.1252]], "relaxed_in": "r²SCAN+rVV10", "before_relaxation": {"source": "a calculated one from the Alexandria database", "space_group": "Immm", "cell": {"a": 5.853, "b": 8.334, "c": 17.577}, "sites": [["Cs", "4i", 0, 0, 0.2935], ["Rb", "2b", 0, 0.5, 0.5], ["Sr", "2d", 0.5, 0, 0.5], ["Br", "2c", 0.5, 0.5, 0], ["Br", "8l", 0, 0.2467, 0.1252]]}}, "values": {"formation_energy_eV_per_atom": -2.092, "energy_above_hull_meV_per_atom": 87, "cohesive_energy_eV_per_atom": 3.4, "band_gap_eV": 4.18, "gap_is_direct": true, "least_direct_gap_eV": 4.18, "density_g_per_cm3": 3.46, "volume_Å3_per_atom": 44.67, "magnetic_order": "none", "dimensions_of_bonding": 3, "is_polar": false, "nearest_neighbours_Å": {"Sr–Br": 2.87, "Cs–Br": 3.54, "Rb–Br": 4.04}, "neighbours": {"Cs": "7 Br (2 at 3.54, 1 at 3.56 and 4 at 3.80 Å)", "Rb": "10 Br (2 at 4.04 and 8 at 4.10 Å)", "Sr": "6 Br (2 at 2.87 and 4 at 3.01 Å) [SrBr₆ octahedron]", "Br1": "2 Sr at 2.87 Å (180° apart), 2 Cs at 3.56 Å and 2 Rb at 4.04 Å", "Br2": "1 Sr at 3.01 Å, 3 Cs (1 at 3.54 and 2 at 3.80 Å) and 2 Rb at 4.10 Å"}, "lowest_mixture_of_other_formulas": [{"formula": "CsBr", "space_group": "Pm-3m", "share_of_atoms": 0.444, "formation_energy_eV_per_atom": -2.06, "structure_is_from": "the Materials Project"}, {"formula": "RbSr2Br5", "space_group": "P2_1/c", "share_of_atoms": 0.444, "formation_energy_eV_per_atom": -2.347, "structure_is_from": "the Materials Project"}, {"formula": "RbBr", "space_group": "Pm-3m", "share_of_atoms": 0.111, "formation_energy_eV_per_atom": -1.985, "structure_is_from": "the Materials Project"}], "energy_above_that_mixture_meV_per_atom": 87}, "notes_on_the_results": {"notes": ["Through its 6 Br, Sr shares corners with 2 Sr (Sr–Br–Sr 180°). That count leaves out Cs and Rb.", "The RbBr in the mixture lies 3 meV per atom below its usual form, which is in space group Fm-3m (COD 9009737).", "No moments survive from a start with parallel spins.", "The band gap is direct, at Γ."], "on_the_method": {"known_error": "On compounds with a large volume per atom in our tests, it missed measured formation enthalpies by 0.06 eV per atom and volumes by 1.7% on average. Its competing phases and elements may have used any of our builds. Put on one zero, their energies agreed within 0.13 meV per atom in nine of ten, but about one magnetic run in fifty ended in another state."}}, "run_times": {"relaxation_and_ground_state": ["The learned potential PET-MAD, first guess at the structure, which DFT may not use (9 atoms): 12 s on 4 vCPUs (Intel Xeon).", "r²SCAN+rVV10 single point (9 atoms, 24 k-points, spin-polarised): 19 s on 4 vCPUs (Intel Xeon).", "r²SCAN+rVV10 relaxation (9 atoms, 24 k-points, 6 steps): 23 s on 4 vCPUs (Intel Xeon).", "r²SCAN+rVV10 relaxation (9 atoms, 120 k-points, 2 steps): 7 s on 16 vCPUs (Intel Xeon).", "r²SCAN+rVV10 single point with band energies (9 atoms, 24 k-points, bands at 58 k-points): 10 s on 16 vCPUs (Intel Xeon).", "r²SCAN+rVV10 single point with band energies (9 atoms, 24 k-points, bands at 4 k-points): 5 s on 4 vCPUs (Intel Xeon).", "Together these used 8.5 vCPU-minutes."]}}